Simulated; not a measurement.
{"formula": "CaZn2P2", "space_group": "P-3m1", "property": "relaxed structure and ground state", "method": {"name": "rVV10", "program": "VASP 6.6.1", "in_general": "The crystal is relaxed with density functional theory in VASP, a plane-wave PAW code, using rVV10, a nonlocal van der Waals functional, with spin. DFT starts from a learned potential's guess (PET-MAD or PET-OMat) where that lies near the starting structure, and from the starting structure too where the guess goes far. A few collinear magnetic orders are tried wherever a moment survives, and the relaxation keeps the starting symmetry unless such an order lowers it. All this is at 0 K, for perfectly ordered crystals, without zero-point energy, spin–orbit coupling or a Hubbard U. VASP gives the energies, forces and stresses, and our own optimiser moves the atoms and the cell, with the stress corrected for the finite cutoff."}, "structure": {"cell": {"a": 4.055, "c": 6.85}, "sites": [["Ca", "1a", 0, 0, 0], ["Zn", "2d", "1/3", "2/3", 0.3652], ["P", "2d", "1/3", "2/3", 0.7402]], "relaxed_in": "rVV10", "starting_structure": "a measured one from the Crystallography Open Database", "before_relaxation": {"space_group": "P-3m1", "cell": {"a": 4.038, "c": 6.836}, "sites": [["Ca", "1a", 0, 0, 0], ["Zn", "2d", "1/3", "2/3", 0.3682], ["P", "2d", "1/3", "2/3", 0.7394]]}}, "values": {"volume_Å3_per_atom": 19.5, "density_g_per_cm3": 3.96, "formation_energy_eV_per_atom": -0.721, "band_gap_eV": 0.89, "least_direct_gap_eV": 0.89, "magnetic_order": "none"}, "measured": ["Measured at an unlisted temperature: a = 4.038 Å and c = 6.836 Å (Zeitschrift für Naturforschung B 32, 753, 1977; COD 7221217). The relaxed volume is 1.1% larger. In the measured cell, the relaxed fractional coordinates put every atom within 0.03 Å of its measured place."], "notes_on_the_results": {"notes": ["Relaxed CaZn₂P₂: space group P-3m1, 5 atoms in the primitive cell, 19.50 Å³ per atom, 3.96 g/cm³", "Neighbours: Ca has 6 P at 2.94 Å [CaP₆ octahedron]. Zn has 4 P (3 at 2.45 and 1 at 2.57 Å) and 3 Zn at 2.98 Å [ZnP₄ tetrahedron]. P has 4 Zn (3 at 2.45 and 1 at 2.57 Å) and 3 Ca at 2.94 Å. The shortest Ca–Zn distance is 3.43 Å.", "Formation energy: −0.721 eV per atom, from fcc Ca (space group Fm-3m), hcp Zn (space group P6_3/mmc) and black P (space group Cmce; measured enthalpies usually start from red P or else from white P, which lies higher).", "Magnetism: no moments survive from a start with parallel spins.", "Band gap (rVV10): 0.89 eV, direct, at Γ."]}, "run_times": {"this_calculation": ["VASP, rVV10 single point, 3 runs (5 atoms): from 19 s (75 k-points, spin-polarised, light settings) to 51 s (288 k-points) on 16 vCPUs, summing to 1.8 min.", "The learned potential PET-OMat, finite-difference Hessian to precondition DFT's relaxation, 2 runs (5 atoms): 7 to 8 s each on 4 vCPUs (Intel Xeon).", "VASP, rVV10 relaxation, 2 runs (5 atoms): 61 s (144 k-points, 3 steps) and 1.8 min (243 k-points, 5 steps) on 16 vCPUs.", "VASP, rVV10 single point with band energies (5 atoms, 243 k-points, bands at 199 k-points): 79 s on 16 vCPUs (Intel Xeon).", "Together these used 96 vCPU-minutes."]}}